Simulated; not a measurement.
{"formula": "Cs4PdP2Se8", "space_group": "P2_1/c", "property": "Bader charges", "method": {"name": "r²SCAN+rVV10, with Bader's analysis of the density", "program": "our DFT code", "known_error": "In our tests on over 100 crystals, our DFT code's and VASP's mean charges of an element differed by 0.01 e in the median, and by about 0.3 e at most, in perchlorates, where our DFT code's match a calculation with all the electrons."}, "notes": ["Sites are numbered by element in the order of the structure's list, and are given only where an element's atoms differ by 0.05 e or more.", "A Bader charge is not an oxidation state: in a salt it's usually smaller, and in an alloy it also counts how the atoms share the space.", "Our own script averages the atoms' charges, and gives any maximum of the density on a bond between two like atoms of a non-metal or metalloid to those atoms.", "The remaining notes are on the crystal's structure and ground state.", "The gap in r²SCAN+rVV10 is typically 20 to 30% too narrow, by our tests."], "values": {"mean_charges_e": {"Cs": 0.81, "Pd": 0.16, "P": 0.56, "Se": -0.56}, "charges_of_unlike_sites_e": {"Se1": -0.47, "Se2": -0.49, "Se3": -0.66, "Se4": -0.63}, "mean_basin_volumes_Å3": {"Cs": 38.3, "Pd": 20.4, "P": 14.9, "Se": 36.8}}, "structure": {"cell": {"a": 7.481, "b": 13.326, "c": 10.002, "beta": 91.68}, "sites": [["Cs", "4e", 0.2326, 0.1588, 0.5343], ["Cs", "4e", 0.317, 0.6327, 0.3186], ["Pd", "2a", 0, 0, 0], ["P", "4e", 0.265, 0.5807, 0.7436], ["Se", "4e", 0.0254, 0.6511, 0.64], ["Se", "4e", 0.1897, 0.0767, 0.1782], ["Se", "4e", 0.2616, 0.6067, 0.9566], ["Se", "4e", 0.4849, 0.1269, 0.8419]], "relaxed_in": "r²SCAN+rVV10", "starting_structure": "a calculated one from the Materials Project"}, "ground_state": {"method": "r²SCAN+rVV10", "program": "our DFT code", "energy_above_hull_meV_per_atom": 0, "magnetic_order": "none"}, "run_times": {"this_property": ["Our DFT code, r²SCAN+rVV10 single point with Bader charges (30 atoms, 40 k-points): 50 s on 16 vCPUs (AMD EPYC)."]}}